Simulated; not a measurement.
{"formula": "TmOsB2", "space_group": "Pnma", "property": "optical response and colour of a metal", "method": {"name": "r²SCAN", "program": "our DFT code", "known_error": "In our tests on 21 metals, its reflectance near 633 nm missed the measured one by 4 percentage points in the median, but by 19 to 28 in copper, TiN and AuAl₂, and in an earlier test by 38 in VN."}, "notes": ["The spectrum is that of independent particles, without local fields or spin–orbit coupling. The free electrons' damping isn't calculated, but taken as 0.1 eV. The transitions between bands are smeared by 0.1 eV, and their lifetimes, which would smooth peaks and dips, are left out.", "A reflectance is a flat surface's at normal incidence, and the colour is that of its mirror reflection in daylight. They and ε are means over polarisations. The film is free-standing and has that mean ε, and the sunlight is AM1.5G. The sphere is far smaller than the wavelength, and a value for a range is a mean over photon energy.", "The 4f electrons of Tm are held in the core, so every transition from or to them is missing.", "The lowest plasmon is taken as the first energy at which ε₁ rises through zero with an ε₂ under 2, or under 5 if that zero is sharp. The strongest peak of energy loss can lie far higher. Over 8 eV ε₁ often grazes zero, so the plasmon can be many eV wide, and another zero could have counted. Its energy hasn't been tested against measurement.", "The remaining notes are on the crystal's structure and ground state.", "Tm is calculated as trivalent, with its 4f electrons held in the core, so their moment and levels are left out. Its PAW file is pslibrary's, regenerated with an added f projector that was set by agreement with VASP.", "The ground state's values with spin–orbit coupling are our DFT code's without it, plus the changes that VASP finds in r²SCAN, since our DFT code can't add it with our PAW files that hold 4f electrons in the core."], "values": {"unscreened_plasma_energy_of_free_electrons_eV": 2.01, "least_unscreened_plasma_energy_over_polarisations_eV": 1.8, "polarisation_of_plasmon_and_onset": "along a", "lowest_plasmon_eV": 21.12, "interband_onset_eV": null, "reflectance_percent": {"450 nm": 46, "550 nm": 47, "633 nm": 49, "650 nm": 49}, "permittivity_at_633_nm": {"ε1": 9.6, "ε2": 20}, "interband_ε2": {"0.5 eV": 57, "0.75 eV": 28, "1 eV": 17, "1.25 eV": 15, "1.5 eV": 20, "2 eV": 20, "3 eV": 13, "5 eV": 9.7}, "colour_CIELAB": {"L*": 74, "a*": 0, "b*": 2, "C*": 2}, "sunlight_absorbed_by_an_opaque_piece_percent": 52, "daylight_through_a_10_nm_film_percent": 24, "width_of_hyperbolic_range_eV": 0.0, "absorption_of_a_small_sphere_in_water_um2_per_um3": {"400 to 700 nm": 12, "700 to 1350 nm": 4.6}, "mean_interband_ε2_from_800_to_2500_nm": 24}, "structure": {"cell": {"a": 5.812, "b": 5.257, "c": 6.313}, "sites": [["Tm", "4c", 0.0096, 0.25, 0.1664], ["Os", "4c", 0.1772, 0.25, 0.6809], ["B", "8d", 0.1393, 0.5817, 0.4618]], "relaxed_in": "r²SCAN", "starting_structure": "a calculated one from the Materials Project"}, "ground_state": {"method": "r²SCAN", "program": "our DFT code", "energy_above_hull_meV_per_atom": 0, "magnetic_order_without_4f_moments": "none"}, "notes_on_the_results": {"notes": ["The free electrons' plasma energy is 2.01 eV (2.2 along a, 2.0 along b and 1.8 along c). The plasmon is given for light polarised along a, where the crystal conducts best. That polarisation's ε₁ first rises through zero at 0.34 eV, but with an ε₂ of 47 that is too damped to count as a plasmon. The lowest zero that is sharp, or has little loss, is the plasmon at 21.12 eV.", "Up to 8 eV, the mean ε₂ of the transitions between bands has a local peak of 21 at 1.6 eV. For light polarised along a, the ε₂ of the transitions between bands is already over 1 at 0.3 eV, the lowest energy that is looked at, so no onset is given. A clear window, in which it stays under 1 just above the plasmon, is looked for only where the plasmon lies under 5 eV.", "At 633 nm, depending on the polarisation, it reflects 50% along a, 52% along b and 45% along c, a contrast of 7 points.", "The absorption of a small sphere of it in water has no strong, clear peak between 0.5 and 5 eV, but rises to 40 μm² per μm³ by 5 eV. The sphere's plasmon needs ε₁ near −3.5 and a small ε₂.", "From 5.84 eV to 7.19 eV, ε₁ is negative for one polarisation and positive for another, and that is the widest of several such stretches. But to count as hyperbolic it has to be larger in size than ε₂ in both, and no such range is 0.05 eV wide. Within that stretch it comes nearest at 6.20 eV, where ε is −1.2 + 9.4i along a, 2.5 + 7.6i along b and 1.6 + 8.3i along c."]}, "run_times": {"this_property": ["Our DFT code, r²SCAN single point with independent-particle optics (16 atoms, 300 k-points, 102 empty bands): 38 min on 4 vCPUs (AMD EPYC)."]}}